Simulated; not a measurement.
{"formula": "TmNiSb", "space_group": "F-43m", "property": "second-order optical susceptibility", "method": {"name": "r²SCAN perturbation theory to third order, for the electrons at low frequency with the ions held", "program": "Our DFT code, with our own scripts for the figures over directions", "known_error": "In our tests on CdTe, ZnGeP₂, GaAs and ZnO, whose gaps in r²SCAN are under 1.5 eV, the largest entries were 1.2, 1.2, 1.35 and 3.2 times those measured with infrared light (ZnO's by Zu et al., arXiv:2304.14532), and a smaller entry was far rougher."}, "notes": ["The response has local fields but no excitons, and keeps r²SCAN's own gap, which is about 0.4 eV on its k-mesh, though a mesh can miss the band edges.", "d is half of χ⁽²⁾, in Voigt's notation with x, y and z along a, b and c. Symmetry, and Kleinman's at low frequency, gives the entries that aren't listed, and all change sign in the inverted crystal.", "A powder's d is Kurtz and Perry's root mean square over orientations, which ignores phase matching. The largest d is a size, without its sign.", "A direction in square brackets is a lattice vector's.", "The tests that give the known error had no compound of Tm.", "The values leave out spin–orbit coupling.", "The remaining notes are on the crystal's structure and ground state.", "Tm is calculated as trivalent, with its 4f electrons held in the core, so their moment and levels are left out. Its PAW file is pslibrary's, regenerated with an added f projector that was set by agreement with VASP.", "Tm's empty 4f level may really lie below the conduction band, and narrow the gap.", "The ground state's values with spin–orbit coupling are our DFT code's without it, plus the changes that VASP finds in r²SCAN, since our DFT code can't add it with our PAW files that hold 4f electrons in the core."], "caution": "The crystal's structure or ground state is in some doubt; see the notes after the results.", "values": {"powder_d_pm_per_V": 171, "largest_d_with_pump_and_harmonic_polarised_alike_pm_per_V": 233, "light_polarised_for_that_d": "along [111]", "d_pm_per_V": {"d14": -202}, "refractive_index": 4.064, "miller_ratio_pm_per_V": 0.046}, "structure": {"cell": {"a": 6.247}, "sites": [["Tm", "4a", 0, 0, 0], ["Ni", "4c", 0.25, 0.25, 0.25], ["Sb", "4b", 0.5, 0.5, 0.5]], "relaxed_in": "r²SCAN", "starting_structure": "a measured one from the Crystallography Open Database"}, "ground_state": {"method": "r²SCAN", "program": "our DFT code", "energy_above_hull_meV_per_atom": 0, "magnetic_order_without_4f_moments": "none"}, "notes_on_the_results": {"notes": ["Miller's ratio is the powder's d over the cube of the mean linear susceptibility. The run bounds its own numerical error at 0.54 pm/V in an entry of d.", "The remaining notes are on the crystal's structure and ground state.", "Without spin–orbit coupling, a narrow gap in r²SCAN of a compound of Sb, Te, Hg or Tl can be too wide as well as too narrow."]}, "run_times": {"this_property": ["Our DFT code, r²SCAN DFPT Raman tensors and χ⁽²⁾ with their ground state (3 atoms, 5×5×5 k-mesh, 8×8×8 non-uniform k-mesh for the field's response in a reduced basis): 1.8 min on 16 vCPUs (AMD EPYC)."]}}